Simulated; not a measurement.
{"formula": "CaIrGa3", "space_group": "I4mm", "property": "optical response and colour of a metal", "method": {"name": "r²SCAN", "program": "dft", "known_error": "In our tests on 21 metals, its reflectance near 633 nm missed the measured one by 4 percentage points in the median, but by 19 to 28 in copper, TiN and AuAl₂, and in an earlier test by 38 in VN."}, "notes": ["The spectrum is that of independent particles, without local fields or spin–orbit coupling. The free electrons' damping isn't calculated, but taken as 0.1 eV. The transitions between bands are smeared by 0.1 eV, and their lifetimes, which would smooth peaks and dips, are left out.", "A reflectance is a flat surface's at normal incidence, and the colour is that of its mirror reflection in daylight. They and ε are means over polarisations. The film is free-standing and has that mean ε, and the sunlight is AM1.5G. The sphere is far smaller than the wavelength, and a value for a range is a mean over photon energy.", "The lowest plasmon is taken as the first energy at which ε₁ rises through zero with an ε₂ under 2, or under 5 if that zero is sharp. The strongest peak of energy loss can lie far higher. Over 8 eV ε₁ often grazes zero, so the plasmon can be many eV wide, and another zero could have counted. Its energy hasn't been tested against measurement."], "structure": {"cell": {"a": 4.247, "c": 10.659}, "sites": [["Ca", "2a", 0, 0, 0], ["Ir", "2a", 0, 0, 0.3738], ["Ga", "2a", 0, 0, 0.6002], ["Ga", "4b", 0, 0.5, 0.2539]], "relaxed_in": "r²SCAN", "starting_structure": "a calculated one from the Alexandria database"}, "values": {"unscreened_plasma_energy_of_free_electrons_eV": 5.66, "least_unscreened_plasma_energy_over_polarisations_eV": 5.14, "polarisation_of_plasmon_and_onset": "across c", "lowest_plasmon_eV": 14.2, "interband_onset_eV": null, "reflectance_percent": {"450 nm": 54, "550 nm": 69, "633 nm": 71, "650 nm": 71}, "permittivity_at_633_nm": {"ε1": -15, "ε2": 17}, "interband_ε2": {"0.5 eV": 47, "0.75 eV": 41, "1 eV": 36, "1.25 eV": 39, "1.5 eV": 31, "2 eV": 16, "3 eV": 6.9, "5 eV": 6.3}, "plasmonic_quality_−ε1/ε2_at_633_nm": 0.87, "colour_CIELAB": {"L*": 86, "a*": -3, "b*": 12, "C*": 13}, "sunlight_absorbed_by_an_opaque_piece_percent": 32, "daylight_through_a_10_nm_film_percent": 29, "width_of_hyperbolic_range_eV": 0.0, "absorption_of_a_small_sphere_in_water_um2_per_um3": {"400 to 700 nm": 24, "700 to 1350 nm": 3.8}, "mean_interband_ε2_from_800_to_2500_nm": 38}, "ground_state": {"method": "r²SCAN", "program": "dft", "energy_above_hull_meV_per_atom": 88, "magnetic_order": "none"}, "notes_on_the_results": {"notes": ["The free electrons' plasma energy is 5.66 eV (5.9 across c and 5.1 along c). The plasmon is given for light polarised across c, where the crystal conducts best. That polarisation's ε₁ first rises through zero at 3.31 eV, but with an ε₂ of 6.8 that is too damped to count as a plasmon. The lowest zero that is sharp, or has little loss, is the plasmon at 14.20 eV.", "Up to 8 eV, the mean ε₂ of the transitions between bands has local peaks of 45 at 0.6 eV and 8.5 at 4.2 eV. For light polarised across c, the ε₂ of the transitions between bands is already over 1 at 0.3 eV, the lowest energy that is looked at, so no onset is given. A clear window, in which it stays under 1 just above the plasmon, is looked for only where the plasmon lies under 5 eV.", "At 633 nm, depending on the polarisation, it reflects 69% across c and 76% along c, a contrast of 7 points.", "The absorption of a small sphere of it in water has no strong, clear peak between 0.5 and 5 eV, but rises to 79 μm² per μm³ by 5 eV. The sphere's plasmon needs ε₁ near −3.5 and a small ε₂.", "From 3.32 eV to 3.80 eV, ε₁ is negative for one polarisation and positive for another, and that is the widest of several such stretches. But to count as hyperbolic it has to be larger in size than ε₂ in both, and no such range is 0.05 eV wide. Within that stretch it comes nearest at 3.52 eV, where ε is 1.1 + 8.0i across c and −2.8 + 7.6i along c."]}, "run_times": {"this_property": ["r²SCAN single point with independent-particle optics (5 atoms, 600 k-points, 74 bands, k·p interpolation between the k-points): 49 s on 4 vCPUs (AMD EPYC)."]}}